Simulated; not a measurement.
{"formula": "Ti3Se", "space_group": "I-4", "property": "optical response and colour of a metal", "method": {"name": "r²SCAN", "program": "dft", "known_error": "In our tests on 21 metals, its reflectance near 633 nm missed the measured one by 4 percentage points in the median, but by 19 to 28 in copper, TiN and AuAl₂, and in an earlier test by 38 in VN."}, "notes": ["The spectrum is that of independent particles, without local fields or spin–orbit coupling. The free electrons' damping isn't calculated, but taken as 0.1 eV. The transitions between bands are smeared by 0.1 eV, and their lifetimes, which would smooth peaks and dips, are left out.", "A reflectance is a flat surface's at normal incidence, and the colour is that of its mirror reflection in daylight. They and ε are means over polarisations. The film is free-standing and has that mean ε, and the sunlight is AM1.5G. The sphere is far smaller than the wavelength, and a value for a range is a mean over photon energy.", "The lowest plasmon is taken as the first energy at which ε₁ rises through zero with an ε₂ under 2, or under 5 if that zero is sharp. The strongest peak of energy loss can lie far higher. Over 8 eV ε₁ often grazes zero, so the plasmon can be many eV wide, and another zero could have counted. Its energy hasn't been tested against measurement."], "values": {"unscreened_plasma_energy_of_free_electrons_eV": 1.5, "least_unscreened_plasma_energy_over_polarisations_eV": 1.23, "polarisation_of_plasmon_and_onset": "across c", "lowest_plasmon_eV": 19.88, "interband_onset_eV": null, "reflectance_percent": {"450 nm": 51, "550 nm": 56, "633 nm": 57, "650 nm": 58}, "permittivity_at_633_nm": {"ε1": -0.59, "ε2": 24}, "interband_ε2": {"0.5 eV": 65, "0.75 eV": 51, "1 eV": 40, "1.25 eV": 35, "1.5 eV": 32, "2 eV": 24, "3 eV": 15, "5 eV": 7.4}, "plasmonic_quality_−ε1/ε2_at_633_nm": 0.02, "colour_CIELAB": {"L*": 79, "a*": 0, "b*": 4, "C*": 4}, "sunlight_absorbed_by_an_opaque_piece_percent": 42, "daylight_through_a_10_nm_film_percent": 21, "width_of_hyperbolic_range_eV": 0.0, "absorption_of_a_small_sphere_in_water_um2_per_um3": {"400 to 700 nm": 14, "700 to 1350 nm": 4.2}, "mean_interband_ε2_from_800_to_2500_nm": 43}, "structure": {"cell": {"a": 10.165, "c": 5.027}, "sites": [["Ti", "8g", 0.0205, 0.1408, 0.2294], ["Ti", "8g", 0.0827, 0.603, 0.035], ["Ti", "8g", 0.183, 0.7171, 0.4937], ["Se", "8g", 0.0357, 0.2106, 0.7271]], "relaxed_in": "r²SCAN", "starting_structure": "a guess, made by putting other elements into a known structure and scaling its cell"}, "ground_state": {"method": "r²SCAN", "program": "dft", "energy_above_hull_meV_per_atom": 0, "magnetic_order": "none"}, "notes_on_the_results": {"notes": ["The free electrons' plasma energy is 1.50 eV (1.6 across c and 1.2 along c). The plasmon is given for light polarised across c, where the crystal conducts best. That polarisation's ε₁ first rises through zero at 0.43 eV, but with an ε₂ of 73 that is too damped to count as a plasmon. The lowest zero that is sharp, or has little loss, is the plasmon at 19.88 eV.", "For light polarised across c, the ε₂ of the transitions between bands is already over 1 at 0.3 eV, the lowest energy that is looked at, so no onset is given. A clear window, in which it stays under 1 just above the plasmon, is looked for only where the plasmon lies under 5 eV.", "At 633 nm, by axis, ε is 0.34 + 25i across c and −2.4 + 24i along c.", "The absorption of a small sphere of it in water has no strong, clear peak between 0.5 and 5 eV, but rises to 71 μm² per μm³ by 5 eV. The sphere's plasmon needs ε₁ near −3.5 and a small ε₂.", "From 7.21 eV to 7.88 eV, ε₁ is negative for one polarisation and positive for another, and that is the widest of several such stretches. But to count as hyperbolic it has to be larger in size than ε₂ in both, and no such range is 0.05 eV wide. Within that stretch it comes nearest at 7.59 eV, where ε is 0.27 + 5.5i across c and −0.32 + 6.0i along c."]}, "run_times": {"this_property": ["r²SCAN single point with independent-particle optics (16 atoms, 320 k-points, 80-point k-mesh for the optics, 243 bands, k·p interpolation between the k-points): 49 s on 16 vCPUs (AMD EPYC)."]}}